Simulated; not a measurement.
{"formula": "AgVSe2", "space_group": "Pbcm", "property": "relaxed structure and formation energy", "method": {"name": "r²SCAN", "program": "dft", "known_error": "On compounds other than oxides and halides in our tests, it missed measured formation enthalpies by 0.06 eV per atom and volumes by 1.6% on average. Its competing phases and elements may have used any of our builds. Put on one zero, their energies agreed within 0.13 meV per atom in nine of ten, but about one magnetic run in fifty ended in another state."}, "notes": ["A learned potential took the relaxation's first steps, and DFT finished it. No distortion of lower symmetry was looked for, except any that an order of spins or orbitals brings, so the crystal may be unstable against one.", "The hull is built from a list of measured and predicted phases of these elements, in the same method. Most of those were relaxed by a learned potential and then loosely by DFT, which in a few left the potential's cell as it was.", "In our tests the cohesive energies of 22 transition metals missed by 0.4 eV per atom on average, and a compound carries its elements' errors in proportion.", "The formation energy is relative to fcc Ag, bcc V and trigonal Se.", "Its gap is called direct or indirect in the zone of the magnetic cell, which is twice as large as the crystal's primitive cell and folds its bands.", "r²SCAN can choose the wrong magnetic order, or give one to a crystal that really has none."], "caution": "Some of these results are doubtful; see the notes after them.", "values": {"formation_energy_eV_per_atom": -0.592, "energy_above_hull_meV_per_atom": 85, "cohesive_energy_eV_per_atom": 3.74, "band_gap_eV": 0.36, "gap_is_direct": false, "least_direct_gap_eV": 0.39, "density_g_per_cm3": 6.21, "volume_Å3_per_atom": 21.19, "magnetic_order": "antiferromagnetic", "kind_of_order_is_decided_in_this_method": true, "net_moment_μB_per_formula_unit": 0.0, "dimensions_of_bonding": 3, "is_polar": false, "nearest_neighbours_Å": {"Ag–Se": 2.49, "V–Se": 2.52}, "neighbours": {"Ag": "2 Se at 2.49 Å (179° apart)", "V": "6 Se (4 at 2.52 and 2 at 2.53 Å) [VSe₆ trigonal prism]", "Se": "1 Ag at 2.49 Å and 3 V (2 at 2.52 and 1 at 2.53 Å)"}, "shortest_distances_of_other_pairs_Å": {"Ag–Ag": 3.46, "V–V": 3.48}, "lowest_mixture_of_other_formulas": [{"formula": "V5Se8", "space_group": "C2/m", "share_of_atoms": 0.406, "formation_energy_eV_per_atom": -0.98, "structure_is_from": "the Materials Project"}, {"formula": "Ag2Se", "space_group": "P2_12_12_1", "share_of_atoms": 0.375, "formation_energy_eV_per_atom": -0.132, "structure_is_from": "the Materials Project"}, {"formula": "V3Se4", "space_group": "C2/m", "share_of_atoms": 0.219, "formation_energy_eV_per_atom": -1.047, "structure_is_from": "the Materials Project"}], "energy_above_that_mixture_meV_per_atom": 85}, "structure": {"cell": {"a": 3.498, "b": 6.048, "c": 16.023}, "sites": [["Ag", "4c", 0.2405, 0.25, 0], ["V", "4d", 0.255, 0.5656, 0.25], ["Se", "8e", 0.247, 0.2334, 0.1554]], "relaxed_in": "r²SCAN", "before_relaxation": {"source": "a calculated one from the Alexandria database", "space_group": "P6_3/mmc", "cell": {"a": 3.374, "c": 16.377}, "sites": [["Ag", "2a", 0, 0, 0], ["V", "2c", "1/3", "2/3", 0.25], ["Se", "4e", 0, 0, 0.1562]]}}, "notes_on_the_results": {"notes": ["The crystal's relaxation began in space group P6_3/mmc with 8 atoms in the primitive cell, and didn't keep that symmetry.", "Through its 6 Se, V shares edges with 6 V. That count leaves out Ag.", "Another structure of this formula, one built by analogy with a form of AgCrSe₂, in space group Cm, lies 26 meV per atom below the crystal. That structure has a formation energy of −0.618 eV per atom and 21.2 Å³ per atom, and is listed with 4 atoms in its primitive cell. On its own mesh of k-points, that structure's gap is zero in r²SCAN (a full calculation may find another magnetic order, and a gap that differs by about 1 eV).", "A non-collinear magnetic order, of which none was calculated, is likely to be lower.", "Without a U, the gap in r²SCAN of a compound with moments on an open d shell can be several times too narrow."]}, "run_times": {"relaxation_and_ground_state": ["The learned potential PET-OMat, first guess at the structure, which DFT may not use (8 atoms): 10 s on 4 vCPUs (AMD EPYC).", "r²SCAN single point, 11 runs (8 atoms): from 8 s (363 k-points, light settings) to 38 s (784 k-points, spin-polarised) on 4 vCPUs (AMD EPYC), summing to 2.7 min.", "r²SCAN single point, 14 runs: from 14 s (16 atoms, 162 k-points, spin-polarised, light settings) to 67 s (32 atoms, 108 k-points, spin-polarised, light settings) on 16 vCPUs, summing to 8.0 min.", "r²SCAN relaxation, 4 runs (8 atoms): from 12 s (162 k-points, 5 steps) to 17 s (363 k-points, 4 steps) on 4 vCPUs (AMD EPYC), summing to 56 s.", "r²SCAN relaxation, 4 runs (spin-polarised): from 13 s (8 atoms, 363 k-points, 6 steps) to 2.2 min (32 atoms, 72 k-points, 7 steps) on 16 vCPUs (AMD EPYC), summing to 4.9 min.", "r²SCAN single point, 4 runs (8 atoms, spin-polarised): from 16 s (98 k-points) to 37 s (300 k-points, light settings) on 4 vCPUs (AMD EPYC), summing to 1.7 min.", "r²SCAN single point with band energies, 3 runs (32 atoms, 108 k-points, spin-polarised): from 66 s (bands at 10 k-points) to 2.2 min (bands at 60 k-points) on 16 vCPUs (AMD EPYC), summing to 4.8 min.", "Together these used 5.1 vCPU-hours."]}}